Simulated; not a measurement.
{"formula": "Cu2HgGeS4", "space_group": "I-42m", "property": "shifts of the vibrations at Γ with pressure", "method": {"name": "harmonic modes at Γ, from force constants by perturbation theory in r²SCAN, in cells with 1% less and more volume, with the shape and atoms relaxed", "program": "The DFT code, with our own scripts for the modes and their slopes", "known_error": "In our tests on 14 insulators without moments, half of 62 measured slopes, all under 10 cm⁻¹ per GPa, were met within 0.4, and nine in ten within 1.1."}, "notes": ["A Grüneisen parameter is −d ln ν/d ln V, and a slope is that times the frequency over the bulk modulus, both at zero pressure and 0 K.", "Under 50 cm⁻¹ neither a Grüneisen parameter nor a slope counts as a value, since a small error in the forces can change them much.", "In our tests, two codes' Grüneisen parameters differed by up to 0.15 for lines above 170 cm⁻¹, and mostly by up to 0.4 for those from 90 to 150, and none under 90 was compared. For a line near 90 cm⁻¹ that pressure softens fast, they were −5.9 and −4.4.", "Polar modes are taken at their transverse frequencies.", "The values leave out spin–orbit coupling.", "The remaining notes are on the crystal's structure and ground state.", "The ground state's two gaps alone don't show whether spin–orbit coupling has inverted the bands.", "r²SCAN puts Cu's and Ag's filled d levels too high, so such a compound's gap is typically 0.6 to 1.1 eV too narrow, and can close."], "values": {"highest_mode_slope_cm-1_per_GPa": 7.5, "highest_mode_gruneisen_parameter": 1.53, "least_gruneisen_parameter_of_modes_from_50_cm-1": 0.8, "modes": [{"frequency_cm-1": 45, "symmetry": "E", "allowed_in": "Raman and infrared", "gruneisen_parameter": null, "slope_cm-1_per_GPa": null, "kinetic_energy_and_motion": "Hg 48%, Cu 37%"}, {"frequency_cm-1": 79, "symmetry": "B1", "allowed_in": "Raman", "gruneisen_parameter": 0.8, "slope_cm-1_per_GPa": 0.9, "kinetic_energy_and_motion": "Cu 93%"}, {"frequency_cm-1": 148, "symmetry": "B2", "allowed_in": "Raman and infrared", "gruneisen_parameter": 2.4, "slope_cm-1_per_GPa": 4.6, "kinetic_energy_and_motion": "Cu 66%, Ge 18%, S 15%; stretches Cu–S"}, {"frequency_cm-1": 240, "symmetry": "E", "allowed_in": "Raman and infrared", "gruneisen_parameter": 1.91, "slope_cm-1_per_GPa": 6.0, "kinetic_energy_and_motion": "S 73%; stretches Cu–S"}, {"frequency_cm-1": 259, "symmetry": "E", "allowed_in": "Raman and infrared", "gruneisen_parameter": 2.13, "slope_cm-1_per_GPa": 7.2, "kinetic_energy_and_motion": "S 87%; stretches Cu–S"}, {"frequency_cm-1": 261, "symmetry": "B2", "allowed_in": "Raman and infrared", "gruneisen_parameter": 1.03, "slope_cm-1_per_GPa": 3.5, "kinetic_energy_and_motion": "S 78%, Ge 18%"}, {"frequency_cm-1": 283, "symmetry": "A1", "allowed_in": "Raman", "gruneisen_parameter": 1.3, "slope_cm-1_per_GPa": 4.8, "kinetic_energy_and_motion": "S 100%"}, {"frequency_cm-1": 333, "symmetry": "A1", "allowed_in": "Raman", "gruneisen_parameter": 1.56, "slope_cm-1_per_GPa": 6.8, "kinetic_energy_and_motion": "S 100%; stretches Ge–S"}, {"frequency_cm-1": 351, "symmetry": "E", "allowed_in": "Raman and infrared", "gruneisen_parameter": 1.6, "slope_cm-1_per_GPa": 7.3, "kinetic_energy_and_motion": "S 74%, Ge 25%; stretches Ge–S"}, {"frequency_cm-1": 373, "symmetry": "B2", "allowed_in": "Raman and infrared", "gruneisen_parameter": 1.53, "slope_cm-1_per_GPa": 7.5, "kinetic_energy_and_motion": "S 71%, Ge 29%; stretches Ge–S"}], "other_modes_as_cm-1_and_gruneisen_parameter": [[54, 1.0], [106, 1.2], [144, 2.1], [277, 1.88], [291, 1.88]], "bulk_modulus_GPa": 77, "percent_change_of_axes_for_1_percent_of_volume": {"a": 0.31, "c": 0.39}}, "structure": {"cell": {"a": 5.507, "c": 10.494}, "sites": [["Cu", "4d", 0, 0.5, 0.25], ["Hg", "2a", 0, 0, 0], ["Ge", "2b", 0, 0, 0.5], ["S", "8i", 0.2251, 0.2251, 0.365]], "relaxed_in": "r²SCAN", "starting_structure": "a measured one from the Crystallography Open Database"}, "ground_state": {"method": "r²SCAN", "program": "dft", "energy_above_hull_meV_per_atom": 0, "magnetic_order": "none"}, "notes_on_the_results": {"notes": ["A separate calculation of its harmonic spectrum, by frozen waves, found no imaginary mode at its own wavevectors."]}, "run_times": {"this_property": ["r²SCAN relaxation in a fixed cell, 5 runs (8 atoms, 245 k-points): from 12 s (1 step) to 24 s (3 steps) on 4 vCPUs (AMD EPYC), summing to 85 s.", "r²SCAN DFPT Γ-point phonons with their ground state, 4 runs (8 atoms): from 2.7 min (245 k-points) to 16 min (972 k-points) on 16 vCPUs (AMD EPYC), summing to 40 min.", "Together these used 11 vCPU-hours."]}}